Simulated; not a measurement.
{"formula": "TaRh2Cu", "space_group": "Fm-3m", "property": "relaxed structure and formation energy", "method": {"name": "r²SCAN", "program": "dft", "known_error": "On alloys and other crystals with few anions or none in our tests, it missed measured formation enthalpies by 0.05 eV per atom and volumes by 1.5% on average. Its competing phases and elements may have used any of our builds. Put on one zero, their energies agreed within 0.13 meV per atom in nine of ten, but about one magnetic run in fifty ended in another state."}, "notes": ["A learned potential took the relaxation's first steps, and DFT finished it. No distortion of lower symmetry was looked for, except any that an order of spins or orbitals brings, so the crystal may be unstable against one.", "The values with spin–orbit coupling rest on a further run, with no atom moved. All the others leave it out.", "The hull is built from a list of measured and predicted phases of these elements, in the same method. Most of those were relaxed by a learned potential and then loosely by DFT, which in a few left the potential's cell as it was.", "In our tests the cohesive energies of 22 transition metals missed by 0.4 eV per atom on average, and a compound carries its elements' errors in proportion.", "The states at the Fermi level are averaged over about 0.1 eV.", "The formation energy is relative to bcc Ta, fcc Rh and fcc Cu.", "The relaxed crystal is itself among the listed phases, one from the Materials Project."], "values": {"formation_energy_eV_per_atom": -0.495, "energy_above_hull_meV_per_atom": 0, "cohesive_energy_eV_per_atom": 6.18, "band_gap_eV": 0.0, "states_at_fermi_level_per_eV_per_atom": 0.23, "unenhanced_sommerfeld_coefficient_mJ_per_K2_per_mol_of_atoms": 0.55, "density_g_per_cm3": 13.21, "volume_Å3_per_atom": 14.15, "magnetic_order": "none", "formation_energy_with_spin_orbit_eV_per_atom": -0.498, "band_gap_with_spin_orbit_eV": 0.0, "states_at_fermi_level_with_spin_orbit_per_eV_per_atom": 0.22, "dimensions_of_bonding": 3, "is_polar": false, "nearest_neighbours_Å": {"Rh–Cu": 2.64, "Ta–Rh": 2.64}, "neighbours": {"Ta": "8 Rh at 2.64 Å and 6 Cu at 3.05 Å", "Rh": "4 Ta at 2.64 Å, 4 Cu at 2.64 Å and 6 Rh at 3.05 Å", "Cu": "8 Rh at 2.64 Å and 6 Ta at 3.05 Å"}, "lowest_mixture_of_other_formulas": [{"formula": "TaRh2", "space_group": "I4_1/amd", "share_of_atoms": 0.75, "formation_energy_eV_per_atom": -0.633, "structure_is_from": "our own calculations"}, {"formula": "Cu", "share_of_atoms": 0.25}], "energy_above_that_mixture_meV_per_atom": -20}, "structure": {"cell": {"a": 6.095}, "sites": [["Ta", "4a", 0, 0, 0], ["Rh", "8c", 0.25, 0.25, 0.25], ["Cu", "4b", 0.5, 0.5, 0.5]], "relaxed_in": "r²SCAN", "before_relaxation": {"source": "a calculated one from the Open Quantum Materials Database", "space_group": "Pmmn", "origin_choice": 2, "cell": {"a": 4.389, "b": 5.84, "c": 4.519}, "sites": [["Ta", "2a", 0.25, 0.25, 0.2024], ["Rh", "4e", 0.25, 0.0017, 0.7068], ["Cu", "2b", 0.25, 0.75, 0.2023]]}}, "notes_on_the_results": {"notes": ["The crystal's relaxation began in space group Pmmn with 8 atoms in the primitive cell, and ended within 0.03 Å of the higher symmetry of space group Fm-3m.", "Another structure of this formula, one from Alexandria in space group I4/mmm, lies 6 meV per atom above the crystal.", "No lower state came from starting with parallel spins.", "Its electrons could fill whole bands, but these overlap the next by at least 1.35 eV."]}, "run_times": {"relaxation_and_ground_state": ["The learned potential PET-MAD, first guess at the structure, which DFT may not use (8 atoms): 14 s on 4 vCPUs (AMD EPYC).", "r²SCAN single point, 8 runs: from 3 s (4 atoms, 6×6×6 k-mesh, spin-polarised) to 17 s (8 atoms, 72 k-points, spin-polarised) on 4 vCPUs, summing to 52 s.", "r²SCAN relaxation, 3 runs (8 atoms): from 12 s (350 k-points, 12 steps) to 23 s (768 k-points, 7 steps) on 16 vCPUs, summing to 48 s.", "r²SCAN relaxation, 2 runs (4 atoms): 6 s (9×9×9 k-mesh, 2 steps) and 9 s (16×16×16 k-mesh, 4 steps) on 4 vCPUs.", "r²SCAN single point with band energies (4 atoms, 9×9×9 k-mesh, bands at 132 k-points): 4 s on 4 vCPUs (AMD EPYC).", "r²SCAN single point with density of states (4 atoms, 13×13×13 k-mesh): 7 s on 4 vCPUs (AMD EPYC).", "r²SCAN+SOC single point with density of states (4 atoms, 13×13×13 k-mesh): 4 s on 16 vCPUs (AMD EPYC).", "Together these used 20 vCPU-minutes."]}}